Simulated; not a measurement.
{"formula": "TiGeO4", "space_group": "Cmmm", "property": "point defect", "of": {"defect": "F on O's site", "site": ["O", "4h", 0.2002, 0, 0.5]}, "method": {"name": "r²SCAN supercell at one k-point, searched from several starting structures in PBEsol, relaxed in VASP, given its energies by single points in our DFT code, corrected for its size, and set against HSE06's band edges", "program": "VASP 6.6.1 for the supercells' structures, with our DFT code for their energies, our DFT code for the band edges and the permittivity, and pydefect 0.10.1 for the correction", "known_error": "Twenty donors' levels were 0.15 eV from measured ones on average, but the seven deeper than 0.1 eV were 0.4 off and the worst 1.4; formation energies were 0.5 eV off for Schottky and Frenkel pairs, nearly all in halides, and a like calculation of neutral oxygen vacancies was 0.8 eV off. All those tests but the oxygen vacancies' had VASP's energies for the supercells, and not our DFT code's. The cells weren't relaxed again in our DFT code, which would usually change the energies only slightly."}, "notes": ["Charges from +1 to −1 were calculated, in a supercell of 78 atoms whose images lie 9.5 Å apart. There, at one mean-value k-point, away from Γ, VASP relaxed eleven defect structures with PBEsol, and then, with r²SCAN, the best at each charge that the defect held. A relaxation stops, often at its first step in the second functional, once it is predicted to gain under 4 meV more in the first or 8 meV in the second, and that gain is counted. One that runs out of steps may have up to 50 meV left. The size correction (after Kumagai and Oba) uses a static permittivity of 23 to 109 by axis. Of two sites it is on the one that is lowest at a charge of +1, by 0.15 eV in PBEsol. Its other charges were started only there, and on another site its levels may differ.", "Only the nearest neighbours are listed, so longer bonds may be left out. In such a compound of Ti, HSE06's gap may be too wide as well as too narrow, and the levels' depths err with it. The edges' error also passes into the formation energies of charged states, and of those with a shallow or localised carrier.", "The remaining notes are on the crystal's structure and ground state.", "The gap in r²SCAN is typically 20 to 30% too narrow, by our tests."], "caution": "Some of these results are doubtful; see the notes after them.", "values": {"host_band_gap_eV": 2.9, "stable_charges": [1, 0], "further_charges_may_be_stable": true, "transition_levels": [{"charges": "+1/0", "above_valence_band_eV": 2.75, "below_conduction_band_eV": 0.15, "kind": "electron localised at the defect"}], "formation_energy_with_fermi_level_at_valence_band_top_eV": {"+1": -2.45, "0": 0.3}, "formation_energy_with_fermi_level_in_mid_gap_eV": -1.0, "growth_for_these_energies": {"favours_the_defect": "most", "chemical_potentials_from_elements_at_0_K_eV": {"F": -3.5, "O": -2.73}, "in_equilibrium_with": ["the phases into which the crystal would decompose, in its place", "elemental Ge", "solid GeO₂ from the Materials Project", "solid TiO₂ from the Materials Project", "solid TiOF₂ from our own calculations"]}, "unpaired_electrons": {"+1": 0, "0": 1}}, "structure": {"cell": {"a": 6.384, "b": 6.42, "c": 2.894}, "sites": [["Ti", "2a", 0, 0, 0], ["Ge", "2c", 0.5, 0, 0.5], ["O", "4h", 0.2002, 0, 0.5], ["O", "4i", 0, 0.3098, 0]], "relaxed_in": "r²SCAN", "starting_structure": "a calculated one, made by putting other elements into a structure from the Materials Project or the Crystallography Open Database and relaxing it with the learned potential PET-OMat"}, "ground_state": {"method": "r²SCAN", "program": "our DFT code", "energy_above_hull_meV_per_atom": 15, "magnetic_order": "none"}, "notes_on_the_results": {"notes": ["Aligned by the mean electrostatic potential, HSE06's valence-band top lies 0.77 eV below r²SCAN's, and its conduction-band bottom 0.44 eV above r²SCAN's, whose gap is 1.68 eV with the supercell's settings. Unless it is said below, a deep level stays put while those edges move, so its depth changes by that edge's shift.", "The formation energies and levels are from single points in our DFT code with r²SCAN, at the same k-point, on the structures that VASP relaxed: the perfect cell's and the defect's at a charge of +1, and also as the trapped electron distorts it. The elements' energies are our DFT code's too, as the chemical potentials are. The structures, the spins and the orbitals that decide which states count are VASP's. So are r²SCAN's own gap and band edges above.", "At the level (+1/0) the electron is localised on and around one Ti (one with 6 O neighbours). Its energy is taken from the orbital that it fills, in the distorted cell with that orbital empty, since r²SCAN would spread it out, and moves with the conduction-band bottom from r²SCAN to HSE06. It isn't known whether the defect can turn negative, since no starting structure put a second electron into the first one's distortion.", "At a charge of +1, it has 1 Ge at 2.03 Å and 2 Ti at 2.09 Å, where O had 1 Ge at 1.91 Å and 2 Ti at 1.93 Å. At a charge of 0 the defect has the localised electron. 45% of its orbital is on one Ti, with 33% in all on two more Ti nearby. The first Ti's 6 bonds to O, of 1.87 to 2.00 Å, change by between −0.02 and +0.09 Å.", "These energies put the crystal 15 meV per atom above its competing phases of other formulas, which is within the functional's error, so it is taken as level with them, which narrows the chemical potentials' range or fixes them.", "At a charge of −1 the extra electrons spread widely from each of the search's usual starting structures that settled in PBEsol, whose conduction band lies too low. So four distorted starting structures were relaxed again at a k-point where that band lies 0.31 eV higher. None gave a settled structure with those electrons localised in the gap. A DX centre isn't ruled out.", "These further numbers aren't settled. The distortion that traps the electron costs 0.63 eV, so that its light would peak at 2.12 eV.", "F₂ and O₂ are taken as no richer than at 1000 K and 1 bar, and all else is at 0 K. With the Fermi level less than 2.45 eV above the valence-band top its energy is below zero, so it would form until it had pushed the Fermi level back."]}, "run_times": {"this_property": ["Our DFT code, r²SCAN single point, 4 runs: from 5 s (6 atoms, 144 k-points) to 69 s (78 atoms, 1 k-point) on 4 vCPUs (Intel Xeon), summing to 2.0 min.", "Our DFT code, HSE06 single point with band energies (6 atoms, 200 k-points, bands at 1 k-point): 20 s on 16 vCPUs (Intel Xeon).", "Our DFT code, r²SCAN single point with band energies, 2 runs (6 atoms, 432 k-points): 5 s (bands at 4 k-points) and 16 s (bands at 23 k-points) on 4 vCPUs.", "Our DFT code, r²SCAN DFPT Γ-point phonons, permittivity and Born charges with their ground state (6 atoms, 252 k-points, further k-points of its own for the field's response): 43 s on 4 vCPUs (Intel Xeon 6975P-C).", "Our DFT code, r²SCAN DFPT Γ-point phonons with their ground state (6 atoms, 1,000 k-points): 91 s on 4 vCPUs (Intel Xeon Platinum 8488C).", "pydefect, finite-size charge corrections, 14 runs: 2 to 4 s each on 4 vCPUs, summing to 40 s.", "Its runs, timed or not, include those on the perfect crystal, and any on an element, but not those behind its hull of competing phases."]}}